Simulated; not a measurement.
{"formula": "MgB2", "space_group": "P6/mmm", "property": "relaxed structure and ground state", "method": {"name": "r²SCAN+D3", "program": "dft", "in_general": "The crystal is relaxed with density functional theory in a plane-wave PAW code, using r²SCAN+D3, with spin. That is r²SCAN, a meta-GGA functional, with the D3(BJ) correction for dispersion forces. DFT starts from a learned potential's guess (PET-MAD or PET-OMat) where that lies near the starting structure, and from the starting structure too where the guess goes far. A few collinear magnetic orders are tried wherever a moment survives, and the relaxation keeps the starting symmetry unless such an order lowers it. All this is at 0 K, for perfectly ordered crystals, without zero-point energy, spin–orbit coupling or a Hubbard U. D3 adds an attraction between pairs of atoms, whose strength goes by their elements and their numbers of neighbours. It is used with Becke–Johnson damping and without its three-body term. D4 has one, but its pair terms differ too, since they depend on charges and have other fitted numbers. In the binding between layers, chains or molecules, that difference outweighed the triples in about half of 38 crystals that we compared. For some elements the pairs' strength can change abruptly with the number of neighbours, which put steps of up to 75 meV per atom in the energies of their measured crystals as we scaled the cells. Such steps turned up with Cr, Mn, Fe, Co, Ni, Ge, Mo, Tc, Ru, Pd, In, Sn, W, Re, Tl and Pb, though seldom with some of them."}, "values": {"volume_Å3_per_atom": 9.4, "density_g_per_cm3": 2.7, "formation_energy_eV_per_atom": -0.207, "band_gap_eV": 0.0, "magnetic_order": "none"}, "structure": {"cell": {"a": 3.055, "c": 3.488}, "sites": [["Mg", "1a", 0, 0, 0], ["B", "2d", "1/3", "2/3", 0.5]], "relaxed_in": "r²SCAN+D3", "starting_structure": "a measured one from the Crystallography Open Database", "before_relaxation": {"space_group": "P6/mmm", "cell": {"a": 3.085, "c": 3.523}, "sites": [["Mg", "1a", 0, 0, 0], ["B", "2d", "1/3", "2/3", 0.5]]}}, "measured": ["Measured at an unlisted temperature: a = 3.085 Å and c = 3.523 Å (J. Appl. Chem. USSR, engl. trans. 44, 970, 1971; COD 1000026). The relaxed volume is 2.9% smaller."], "notes_on_the_results": {"notes": ["Relaxed MgB₂: space group P6/mmm, 3 atoms in the primitive cell, 9.40 Å³ per atom, 2.70 g/cm³", "Neighbours: Mg has 12 B at 2.48 Å and 6 Mg at 3.06 Å. B has 3 B at 1.76 Å and 6 Mg at 2.48 Å.", "Formation energy: −0.207 eV per atom, from hcp Mg (space group P6_3/mmc) and α-rhombohedral B (space group R-3m).", "Magnetism: no moments survive from a start with parallel spins.", "Band gap (r²SCAN+D3): none, so it is a metal. The density of states at the Fermi level, averaged over about 0.1 eV, is 0.22 per eV per atom."]}, "run_times": {"this_calculation": ["r²SCAN+D3 single point, 3 runs (3 atoms): from 1 s (1,440 k-points, light settings) to 2 s (1,440 k-points, spin-polarised, light settings) on 4 vCPUs (Intel Xeon), summing to 5 s.", "r²SCAN+D3 relaxation, 2 runs (3 atoms, 5 steps): 4 s (1,584 k-points) and 44 s (9,196 k-points) on 4 vCPUs (Intel Xeon).", "r²SCAN+D3 single point with band energies (3 atoms, 1,859 k-points, bands at 500 k-points): 2 s on 4 vCPUs (Intel Xeon).", "s-dftd3, D3 dispersion energies at several volumes (3 atoms): 1 s on 4 vCPUs (AMD EPYC).", "Together these used 3.7 vCPU-minutes."]}}